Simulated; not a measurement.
{"formula": "MgCrRh2", "space_group": "Fm-3m", "property": "magnetocrystalline anisotropy and orbital moments", "method": {"name": "r²SCAN with spin–orbit coupling, in the projected form, by second variation, summed by tetrahedra", "program": "dft", "known_error": "On 20 ferromagnetic metals in our tests, given their measured structures and orders, it had the measured easy direction for 16 and the anisotropy constant within a factor of two for 10, but another order can reverse its sign. r²SCAN has no unique form for spins that can tilt. On 60 random magnets with small cells, in the DFT code but with smearing, older PAW data and coarser k-meshes, the spin–orbit part in its multicollinear form, which we trust less, differed from the projected form's by a median of 21%, and had the other sign for 6. In the projected form, second variation came within 10% of self-consistent runs for 56 of the 58 of those that had both."}, "notes": ["The anisotropy is for 0 K, and includes the dipolar energy. We haven't tested the orbital moments against measurements.", "The remaining notes are on the crystal's structure and ground state.", "r²SCAN puts the magnetic metals Cr, Fe and Co too low in energy beside many of their compounds, so one that has been made can seem unstable, most of all where that element is among its competing phases.", "r²SCAN can give a metal moments that are too large, or that the real one lacks, and can choose the wrong order."], "caution": "The crystal's structure or ground state is in some doubt; see the notes after the results.", "values": {"anisotropy_constant_MJ_per_m3": -0.18, "anisotropy_energy_meV_per_magnetic_atom": -0.062, "easy_plane_at_right_angles_to": "c", "direction_is_clear_of_the_k_point_error": true, "orbital_moments_μB": {"spins along c": {"Cr": -0.003}, "spins along a": {"Cr": 0.001}}}, "structure": {"cell": {"a": 6.081}, "sites": [["Mg", "4a", 0, 0, 0], ["Cr", "4b", 0.5, 0.5, 0.5], ["Rh", "8c", 0.25, 0.25, 0.25]], "relaxed_in": "r²SCAN", "starting_structure": "a calculated one from the Alexandria database"}, "ground_state": {"method": "r²SCAN", "program": "dft", "energy_above_hull_meV_per_atom": 22, "magnetic_order": "antiferromagnetic"}, "notes_on_the_results": {"notes": ["In the calculated order, spins are opposed in 2/3 of the Cr–Cr pairs at 4.30 Å and in 1/3 at 6.08 Å. The real crystal's pattern can be another.", "Spin–orbit coupling is added to the collinear state by second variation. In r²SCAN the spin moments within atomic spheres are Cr ±2.78 μB.", "The spins lie in the plane at right angles to c. Along c they cost 0.062 meV per magnetic atom more, so K = −0.176 MJ/m³, to within about 0.023 from the k-points and how they are summed. The order has less symmetry than the crystal, and this is for the domain whose spins are reversed by the shortest step along c and kept by that along a.", "In meV per magnetic atom, the energy along a less that along c is made of −0.083 from spin–orbit coupling in second variation with smearing, +0.012 from removing the smearing and +0.009 from the dipolar fields between the atoms (without a sample's shape). Half the change in each element's spin–orbit energy is Mg +0.001, Cr +0.038, Rh −0.122. That splits what two elements cause together equally between them, and would add up to the first part if second order were exact.", "Orbital moments are means over a site's atoms, projected on orthogonalised (Löwdin) atomic orbitals, in second variation, and positive where parallel to the atom's spin.", "The dipolar part is summed over the spin density of the run without spin–orbit coupling. It leaves out each atom's field on itself, taking an atom to be all the points that lie nearest to it.", "In its projected form, r²SCAN sees the spin density only along the direction that is being tested, so a tilt of the spins away from that direction has no exchange field.", "The finest k-mesh has 5,832 points. The directions' energies are summed on it by tetrahedra, which have no smearing but converge more slowly with the k-mesh. The density, the spin and orbital moments and the elements' shares have a Gaussian smearing of 0.1 eV. The PAW data and the cutoff, of 528 eV, are the defaults of the DFT code.", "The remaining notes are on the crystal's structure and ground state.", "In its magnetic order, a distortion strains the crystal by up to 0.2%, which is averaged out in the structure that is given."]}, "run_times": {"this_property": ["r²SCAN single point (16 atoms, 6×6×6 k-mesh, spin-polarised): 20 s on 8 vCPUs (Intel Xeon).", "NumPy and SciPy, dipolar sum over the spin density: 6 s on 8 vCPUs (Intel Xeon).", "r²SCAN single point with force-theorem magnetic anisotropy, continued from the converged state, 2 runs (16 atoms, 6×6×6 k-mesh, spin-polarised): 3.5 min (12×12×12 k-mesh for the non-self-consistent bands) and 8.7 min (18×18×18 k-mesh for the non-self-consistent bands) on 8 vCPUs (Intel Xeon).", "Together these used 1.7 vCPU-hours."]}}